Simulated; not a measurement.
{"material": "amorphous SiO₂/largely crystalline HfO₂ with an oxide layer of 50% Mo and 50% Ti", "family": "dipole layers between amorphous silica and largely crystalline hafnia", "design": {"dopant": "Mo", "codopant": "Ti", "share": 50}, "added_cations_1e14_per_cm2": {"Mo": 3.63, "Ti": 3.63}, "method": "Learned potentials made this structure. NEP89 quenched the two films, and PET-MAD relaxed them, and then, with every mass set to 25 u, melted the middle of the stack at 5000 K, held it at 3200 K for 4.5 ps, cooled it to 1400 K in 9 ps and then to 100 K, and relaxed it. r²SCAN at 500 eV (PAW, Γ point, dipole correction) then relaxed it for up to 12 steps, towards 0.12 eV/Å. Atoms tagged 0 stayed where the potentials put them, and those tagged 2 moved as one body. The undoped stacks' and crystalline oxides' values were calculated beforehand in the DFT code, with the same PAW files. A threshold shift is the vacuum step of a blank, which is the same stack with a layer of HfO₂, less this stack's.", "check_against_measurements": "This method missed its check: for six elements, differences between mean shifts were 0.32 V off, where 0.25 was allowed and predicting no change gives 0.44. That supports a large change's direction, and not its size. The other quantities are unchecked. No measured shift was compared for Mo. Measured with Ti alone, in other stacks: about +0.25 V for 1 nm of its oxide (Maeng et al., Applied Physics Letters 96, 082905, 2010).", "limits": "There is no silicon channel, gate metal or fixed charge, and the layer was put at the interface by hand. The potentials have no explicit long-range electrostatics. PET-MAD's energies favour large dipoles more than r²SCAN's do, so it probably exaggerates differences between layers. The slab's free faces can set its gap. The melt's height is fixed by an assumed volume for each oxide, which the added thickness mostly repeats.", "note": "This is one small glass. Its step scatters from glass to glass by 0.6 to 1.2 V, depending on the layer, so only the mean of many is a prediction. A state's shares are as the DFT code divides it among the atoms, and another division would give other shares.", "zero_of_the_shifts": "The blank only adds HfO₂ to HfO₂, which should shift nothing, yet its vacuum step lies 0.26 ± 0.05 V from that of the stack with no layer, for an unknown cause. So the zero of these shifts is unsure by about that much, and those from the blank were mostly more negative than the measured ones.", "threshold_shift_of_all_cells_V": {"mean": -0.268, "standard_error": 0.067, "cells": 127, "mean_from_the_stack_with_no_layer": -0.002}, "r2SCAN": {"vacuum_step_hafnia_less_silica_eV": 0.426, "slab_gap_eV": 0.842, "highest_filled_state_shares": {"O": 0.95, "Si": 0.0, "Hf": 0.05, "Ti": 0.0, "Mo": 0.0}, "lowest_empty_state_shares": {"O": 0.34, "Si": 0.0, "Hf": 0.02, "Ti": 0.04, "Mo": 0.6}, "threshold_shift_V": -1.432, "largest_force_left_eV_per_angstrom": 0.184, "dopants": {"Mo": {"effective_coordination_number": 4.17, "oxygen_bond_angstrom": 1.807, "share_of_its_oxygens_on_Si": 0.06, "share_of_its_oxygens_on_Hf": 0.29}, "Ti": {"effective_coordination_number": 4.09, "oxygen_bond_angstrom": 1.84, "share_of_its_oxygens_on_Si": 0.07, "share_of_its_oxygens_on_Hf": 0.47}}, "Si_O_Si_bridges": 47, "oxygens_on_one_Si": 2, "O_O_bonds": 0}, "structure_from_the_learned_potentials": {"cell_angstrom": [10.5, 10.5, 30.0], "elements": "O Si O Si O O O O O O Si O Si O O O O Si O Si O O O Si O O Si O O O O Si Si Si O O Si O Si O O O O O O O Si Si Si O Si O Si Si O Si O O O O Si O Si Si O O O O O O Si O O Hf O O Hf Hf Hf Hf O Hf O O Hf O Hf Hf Hf Hf O Hf O O O Hf O O Hf Hf O O O O O O O O O O O Hf Hf O O O O O Hf O Hf Hf O Hf Hf O O O Hf O O O O O O O Hf O O O O O O O O Ti O Mo O O O Mo O Ti O Ti Mo O Ti O Mo O O O O O O O O O O O", "tags": "0111001110100100101001000110011000001110001100011101000001111011111110112112122221121222211112211221122221221212112122212112111222211211111212111111111111111111111111111111", "positions_angstrom": [[3.092, 1.121, 7.661], [0.422, 8.716, 11.399], [5.369, 5.886, 9.811], [5.864, 9.149, 10.843], [2.183, 6.984, 5.87], [3.866, 6.94, 7.91], [1.786, 2.216, 9.68], [10.24, 8.213, 10.005], [2.856, 0.819, 11.642], [9.058, 6.115, 8.579], [2.896, 9.936, 10.778], [5.565, 9.463, 7.503], [1.804, 0.98, 8.626], [0.308, 5.786, 10.579], [3.583, 2.873, 5.847], [0.832, 9.074, 6.508], [9.415, 1.535, 10.068], [8.568, 6.41, 7.069], [1.981, 10.116, 9.455], [7.041, 9.083, 8.064], [3.903, 4.361, 8.144], [9.574, 5.177, 12.753], [1.005, 6.893, 8.181], [4.42, 4.039, 6.63], [9.868, 6.897, 6.179], [5.496, 7.82, 11.665], [7.018, 1.242, 12.008], [9.535, 0.22, 5.5], [8.294, 2.97, 8.13], [0.586, 2.15, 12.023], [4.418, 9.678, 10.356], [8.001, 0.454, 6.033], [0.483, 0.132, 6.235], [3.167, 1.306, 6.056], [6.786, 10.088, 5.295], [8.024, 4.979, 6.446], [3.054, 5.044, 11.707], [7.226, 5.955, 11.666], [8.2, 4.708, 12.005], [7.524, 7.674, 7.31], [7.779, 2.079, 5.854], [0.487, 0.898, 7.682], [6.902, 8.842, 9.637], [2.296, 1.612, 17.205], [7.997, 10.326, 7.562], [5.934, 3.531, 6.836], [3.774, 6.914, 6.266], [8.254, 2.639, 9.745], [2.03, 2.172, 11.286], [2.07, 8.738, 11.505], [7.532, 3.424, 6.778], [4.52, 5.479, 12.27], [3.947, 5.738, 9.017], [5.308, 9.598, 5.906], [4.627, 8.132, 5.554], [0.841, 7.464, 6.658], [4.285, 0.281, 5.488], [6.913, 2.028, 10.55], [6.631, 10.202, 11.757], [10.344, 10.156, 11.746], [9.859, 1.178, 11.598], [4.343, 5.45, 5.802], [10.373, 6.73, 9.328], [5.683, 6.258, 11.365], [8.572, 3.973, 10.614], [1.874, 5.674, 12.733], [2.88, 3.453, 11.759], [2.867, 5.663, 10.223], [6.074, 1.553, 13.301], [1.712, 0.873, 5.423], [0.297, 6.039, 12.188], [9.177, 9.639, 15.109], [3.647, 3.161, 22.698], [6.332, 8.673, 19.282], [6.796, 8.487, 14.142], [8.847, 8.407, 24.653], [1.131, 8.251, 19.373], [10.144, 3.156, 24.281], [2.233, 8.409, 23.18], [4.896, 3.157, 24.282], [6.368, 10.157, 22.891], [6.425, 1.421, 18.548], [5.374, 2.727, 19.683], [8.896, 6.656, 22.695], [8.866, 9.959, 20.468], [8.847, 1.409, 24.652], [10.144, 6.656, 24.28], [10.145, 10.156, 24.282], [7.481, 1.406, 23.177], [1.117, 4.682, 19.29], [2.416, 8.337, 21.068], [3.669, 3.243, 20.636], [1.081, 7.092, 15.088], [8.896, 10.155, 22.695], [3.598, 8.409, 24.656], [3.599, 3.271, 16.97], [6.28, 8.421, 16.971], [3.598, 4.913, 24.657], [2.232, 4.91, 23.181], [3.795, 6.679, 20.533], [9.558, 5.39, 16.307], [0.788, 4.907, 24.703], [3.598, 1.41, 24.655], [8.848, 4.908, 24.654], [1.119, 6.658, 22.892], [7.341, 5.657, 17.814], [8.898, 3.157, 22.694], [6.041, 8.406, 24.701], [8.018, 1.349, 21.005], [6.369, 3.156, 22.892], [2.359, 9.742, 18.893], [4.895, 10.156, 24.282], [5.588, 6.448, 16.814], [7.641, 10.367, 18.766], [6.04, 1.406, 24.704], [4.875, 4.972, 20.713], [1.118, 3.157, 22.894], [1.119, 10.159, 22.893], [7.482, 4.906, 23.177], [5.166, 10.496, 19.322], [2.231, 1.408, 23.181], [6.327, 4.654, 19.306], [10.302, 8.673, 20.692], [7.481, 8.407, 23.178], [3.548, 10.052, 20.486], [0.561, 3.747, 17.537], [10.447, 0.196, 18.922], [3.647, 10.158, 22.697], [4.895, 6.656, 24.281], [6.368, 6.656, 22.89], [3.647, 6.66, 22.697], [7.593, 4.723, 20.905], [2.278, 6.553, 19.145], [0.79, 8.407, 24.705], [7.963, 3.226, 15.793], [2.83, 1.415, 20.987], [8.793, 3.14, 20.573], [2.343, 4.838, 21.06], [7.71, 3.039, 18.801], [0.79, 1.406, 24.705], [7.389, 8.779, 21.025], [6.04, 4.906, 24.703], [4.832, 8.416, 20.68], [0.124, 7.827, 17.609], [0.192, 3.517, 14.71], [10.424, 8.271, 15.88], [0.026, 7.597, 12.513], [5.39, 1.276, 15.042], [7.357, 3.837, 13.049], [6.472, 5.696, 15.15], [8.61, 7.58, 16.149], [9.845, 3.68, 16.158], [6.8, 0.319, 15.734], [2.552, 6.066, 14.889], [8.554, 1.372, 12.524], [8.939, 6.619, 17.969], [0.805, 0.647, 17.41], [2.89, 3.646, 18.794], [6.728, 4.024, 14.753], [5.009, 3.153, 15.014], [7.52, 9.017, 15.554], [8.199, 7.908, 18.881], [1.019, 9.792, 16.253], [5.039, 4.563, 17.484], [4.021, 0.356, 14.78], [5.332, 6.778, 18.907], [5.113, 1.729, 16.979], [2.622, 4.499, 15.703], [3.919, 6.853, 15.649], [10.034, 1.572, 16.646], [10.013, 5.835, 19.218], [0.174, 3.229, 20.225]]}, "structure_after_r2SCAN": {"cell_angstrom": [10.5, 10.5, 30.0], "elements": "O Si O Si O O O O O O Si O Si O O O O Si O Si O O O Si O O Si O O O O Si Si Si O O Si O Si O O O O O O O Si Si Si O Si O Si Si O Si O O O O Si O Si Si O O O O O O Si O O Hf O O Hf Hf Hf Hf O Hf O O Hf O Hf Hf Hf Hf O Hf O O O Hf O O Hf Hf O O O O O O O O O O O Hf Hf O O O O O Hf O Hf Hf O Hf Hf O O O Hf O O O O O O O Hf O O O O O O O O Ti O Mo O O O Mo O Ti O Ti Mo O Ti O Mo O O O O O O O O O O O", "tags": "0111001110100100101001000110011000001110001100011101000001111011111110112112122221121222211112211221122221221212112122212112111222211211111212111111111111111111111111111111", "positions_angstrom": [[3.092, 1.121, 7.661], [0.443, 8.708, 11.378], [5.379, 5.834, 9.785], [5.849, 9.161, 10.828], [2.183, 6.984, 5.87], [3.866, 6.94, 7.91], [1.772, 2.216, 9.666], [10.236, 8.211, 9.991], [2.827, 0.807, 11.615], [9.058, 6.115, 8.579], [2.902, 9.931, 10.752], [5.565, 9.463, 7.503], [1.804, 0.98, 8.626], [0.293, 5.777, 10.569], [3.583, 2.873, 5.847], [0.832, 9.074, 6.508], [9.414, 1.53, 10.068], [8.568, 6.41, 7.069], [1.987, 10.106, 9.426], [7.041, 9.083, 8.064], [3.903, 4.361, 8.144], [9.524, 5.166, 12.721], [1.005, 6.893, 8.181], [4.42, 4.039, 6.63], [9.868, 6.897, 6.179], [5.419, 7.796, 11.538], [6.988, 1.211, 12.042], [9.535, 0.22, 5.5], [8.294, 2.97, 8.13], [0.571, 2.152, 12.006], [4.429, 9.736, 10.315], [8.001, 0.454, 6.033], [0.483, 0.132, 6.235], [3.167, 1.306, 6.056], [6.786, 10.088, 5.295], [8.024, 4.979, 6.446], [3.043, 5.028, 11.688], [7.204, 5.954, 11.671], [8.153, 4.678, 11.985], [7.524, 7.674, 7.31], [7.779, 2.079, 5.854], [0.487, 0.898, 7.682], [6.917, 8.889, 9.638], [1.764, 1.017, 17.201], [7.997, 10.326, 7.562], [5.934, 3.531, 6.836], [3.774, 6.914, 6.266], [8.238, 2.614, 9.75], [2.011, 2.163, 11.274], [2.091, 8.708, 11.451], [7.532, 3.424, 6.778], [4.511, 5.443, 12.23], [3.947, 5.738, 9.017], [5.308, 9.598, 5.906], [4.627, 8.132, 5.554], [0.841, 7.464, 6.658], [4.285, 0.281, 5.488], [6.914, 1.964, 10.55], [6.584, 10.158, 11.828], [10.389, 10.155, 11.718], [9.849, 1.162, 11.601], [4.343, 5.45, 5.802], [10.371, 6.727, 9.327], [5.665, 6.234, 11.342], [8.536, 3.976, 10.574], [1.816, 5.587, 12.702], [2.886, 3.437, 11.718], [2.856, 5.676, 10.213], [6.011, 1.578, 13.301], [1.712, 0.873, 5.423], [0.252, 6.023, 12.178], [8.576, 9.045, 14.876], [2.978, 2.573, 22.539], [5.685, 8.123, 19.154], [6.184, 7.826, 14.033], [8.178, 7.819, 24.494], [0.452, 7.495, 19.266], [9.475, 2.568, 24.122], [1.564, 7.821, 23.021], [4.227, 2.569, 24.123], [5.699, 9.569, 22.731], [5.78, 0.841, 18.447], [4.748, 2.138, 19.574], [8.227, 6.068, 22.536], [8.232, 9.385, 20.326], [8.178, 0.821, 24.493], [9.475, 6.068, 24.121], [9.476, 9.568, 24.122], [6.812, 0.819, 23.018], [0.579, 4.154, 19.108], [1.762, 7.72, 20.891], [3.056, 2.654, 20.509], [0.497, 6.515, 14.952], [8.227, 9.568, 22.536], [2.929, 7.822, 24.497], [2.981, 2.723, 16.837], [5.722, 7.867, 16.806], [2.929, 4.325, 24.498], [1.563, 4.322, 23.022], [3.215, 6.102, 20.406], [8.964, 4.812, 16.242], [0.119, 4.319, 24.544], [2.929, 0.822, 24.496], [8.179, 4.32, 24.494], [0.45, 6.071, 22.733], [6.813, 5.088, 17.739], [8.229, 2.569, 22.535], [5.372, 7.818, 24.542], [7.317, 0.761, 20.833], [5.7, 2.568, 22.733], [1.548, 9.15, 18.724], [4.226, 9.568, 24.123], [5.054, 5.834, 16.708], [6.972, 9.791, 18.623], [5.371, 0.818, 24.544], [4.265, 4.383, 20.59], [0.45, 2.569, 22.734], [0.45, 9.571, 22.734], [6.813, 4.319, 23.018], [4.456, 9.917, 19.121], [1.562, 0.82, 23.022], [5.715, 4.073, 19.191], [9.676, 8.136, 20.552], [6.812, 7.819, 23.018], [2.82, 9.468, 20.286], [0.247, 3.344, 17.241], [9.718, -0.221, 18.821], [2.978, 9.57, 22.538], [4.226, 6.068, 24.122], [5.699, 6.068, 22.731], [2.978, 6.072, 22.538], [6.998, 4.143, 20.75], [1.81, 5.959, 18.939], [0.121, 7.819, 24.546], [7.451, 2.673, 15.609], [2.171, 0.832, 20.801], [8.144, 2.538, 20.428], [1.704, 4.252, 20.895], [7.066, 2.461, 18.654], [0.121, 0.818, 24.546], [6.741, 8.188, 20.856], [5.371, 4.318, 24.544], [4.165, 7.878, 20.51], [-0.481, 7.405, 17.413], [-0.366, 3.08, 14.508], [9.848, 7.773, 15.688], [0.037, 7.592, 12.489], [5.004, 0.904, 14.904], [7.312, 3.73, 12.933], [5.947, 5.131, 15.059], [8.043, 7.02, 16.003], [9.373, 3.132, 16.006], [6.311, -0.21, 15.531], [2.052, 5.6, 14.876], [8.54, 1.292, 12.522], [8.366, 6.112, 17.822], [0.258, 0.057, 17.384], [2.344, 3.116, 18.666], [6.346, 3.515, 14.496], [4.547, 2.714, 14.884], [6.927, 8.427, 15.404], [7.622, 7.398, 18.71], [0.399, 9.327, 16.083], [4.452, 3.991, 17.369], [3.723, 0.016, 14.3], [4.797, 6.196, 18.798], [4.541, 1.177, 16.789], [2.178, 3.942, 15.458], [3.367, 6.405, 15.674], [9.602, 1.161, 16.584], [9.651, 5.558, 19.066], [-0.521, 2.751, 19.926]]}, "run_times": ["melt and quench of 2 cells with the learned potential PET-MAD, 64 runs (172 atoms): 2,129 to 6,232 s each on 4 vCPUs (AMD EPYC, Intel Xeon).", "r²SCAN relaxation, 128 runs (172 atoms): 163 to 1,168 s each on 16 vCPUs (AMD EPYC, Intel Xeon).", "HSE06 single point, 4 runs (172 atoms): 788 to 1,011 s each on 16 vCPUs (AMD EPYC)."]}